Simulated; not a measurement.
{"formula": "Ag2Au4Zn5", "space_group": "C2/m", "property": "electric field gradients and quadrupole couplings", "method": {"name": "r²SCAN", "program": "dft", "known_error": "These runs use's own PAW data, which differ from the ground state's."}, "notes": ["The gradients are for atoms at rest. Vzz is the tensor's principal value of largest size. A coupling is the size of eQVzz/h, for the isotope's tabulated quadrupole moment Q (Stone, IAEA, INDC(NDS)-0833, 2021). A site's number counts its element's sites in the structure's order.", "Spin–orbit coupling is left out, which can move the gradients at and beside Au. In our tests it moved some heavy elements' by next to nothing, and Bi's in Bi₂Se₃ by over half."], "caution": "Some of these results are doubtful; see the notes after them.", "structure": {"cell": {"a": 9.388, "b": 5.622, "c": 7.606, "beta": 114.04}, "sites": [["Ag", "4i", 0.409, 0, 0.7124], ["Au", "4i", 0.1168, 0, 0.367], ["Au", "4i", 0.2801, 0, 0.9986], ["Zn", "2a", 0, 0, 0], ["Zn", "8j", 0.1458, 0.2563, 0.6743]], "relaxed_in": "r²SCAN", "starting_structure": "a calculated one from the Alexandria database"}, "values": {"sites": {"Ag": {"Vzz_1e21_V_per_m2": 4.22, "asymmetry": 0.71}, "Au1": {"Vzz_1e21_V_per_m2": 6.01, "asymmetry": 0.31, "Vzz_axis": "at 77° to its shortest bond (to Zn)", "isotope": "197Au", "quadrupole_coupling_size_MHz": 79.4, "highest_NQR_line_MHz": 40.3}, "Au2": {"Vzz_1e21_V_per_m2": 15.0, "asymmetry": 0.44, "Vzz_axis": "along a (towards a neighbouring Zn)", "isotope": "197Au", "quadrupole_coupling_size_MHz": 199, "highest_NQR_line_MHz": 103}, "Zn1": {"Vzz_1e21_V_per_m2": 8.29, "asymmetry": 0.7, "isotope": "67Zn", "quadrupole_coupling_size_MHz": 24.5, "highest_NQR_line_MHz": 6.79}, "Zn2": {"Vzz_1e21_V_per_m2": -2.34, "asymmetry": 0.27, "isotope": "67Zn", "quadrupole_coupling_size_MHz": 6.91, "highest_NQR_line_MHz": 2.04}}}, "ground_state": {"method": "r²SCAN", "program": "dft", "energy_above_hull_meV_per_atom": 64, "magnetic_order": "none"}, "notes_on_the_results": {"notes": ["At Au1, a coarser mesh of k-points changes the gradient by 12%.", "By Löwdin's projections in the DFT code, Au1's d orbitals hold 9.78 electrons, and dxy + dx²−y² − (dxz + dyz)/2 − dz² is −0.01, with z along the axis of Vzz; Au2's d orbitals hold 9.80 electrons, and dxy + dx²−y² − (dxz + dyz)/2 − dz² is −0.02, with z along the axis of Vzz. These counts move charge from anions to cations, so they compare only between sites with like neighbours, and to about 0.03 electron. A positive imbalance makes Vzz more positive, but uneven p orbitals, which aren't counted, often outweigh it.", "The gradient at Au1 and Au2 is less sure than the known error says. Those of linear gold(I) were 11 to 38% too small, and those of square-planar gold(III) up to 1.9 mm/s off, most of all where the measured one is near zero.", "At Ag, Zn1 and Zn2, a coarser mesh of k-points may change the gradient by up to a quarter, or by 0.04 × 10²¹ V/m² where it is small."]}, "run_times": {"this_property": ["r²SCAN single point with electric field gradients (11 atoms, 1,008 k-points): 82 s on 4 vCPUs (Intel Xeon).", "r²SCAN single point with electric field gradients on a coarser k-mesh as a check (11 atoms, 486 k-points): 33 s on 4 vCPUs (Intel Xeon).", "r²SCAN single point (11 atoms, 486 k-points): 26 s on 16 vCPUs (Intel Xeon).", "Together these used 15 vCPU-minutes."]}}